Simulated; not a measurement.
{"formula": "Tl3NiMn2F9", "space_group": "P-3m1", "property": "band gap", "method": {"name": "HSE06, without phonons or spin–orbit coupling, but for the values that name the coupling", "program": "dft", "known_error": "In our tests on 44 magnetic insulators of 3d metals, HSE06 missed the measured gap, mostly an edge of absorption, by 0.7 eV on average, and was usually too wide."}, "notes": ["Whether the gap is direct is judged in the zone of the magnetic cell, which is twice as large as the crystal's primitive cell and folds its bands.", "Excitations within a partly filled d shell can absorb light far below this gap.", "That is with the moments along c, and is only an estimate, since a magnet's band edges may be other states in the two methods.", "The remaining notes are on the crystal's structure and ground state.", "r²SCAN+U can choose the wrong magnetic order, or give one to a crystal that really has none."], "caution": "The crystal's structure or ground state is in some doubt; see the notes after the results.", "values": {"band_gap_eV": 4.55, "gap_type": "direct", "least_direct_gap_eV": 4.55, "band_gap_with_spin_orbit_eV": 4.41, "sizes_of_the_largest_moments_within_atomic_spheres_μB": {"Mn": 4.26, "Ni": 1.75}}, "structure": {"cell": {"a": 5.92, "c": 7.257}, "sites": [["Tl", "1a", 0, 0, 0], ["Tl", "2d", "1/3", "2/3", 0.3356], ["Ni", "1b", 0, 0, 0.5], ["Mn", "2d", "1/3", "2/3", 0.8278], ["F", "3e", 0.5, 0, 0], ["F", "6i", 0.1624, 0.8376, 0.6607]], "relaxed_in": "r²SCAN+U (U = 2.4 eV on Ni and 1.7 eV on Mn)", "starting_structure": "a calculated one from the Alexandria database"}, "ground_state": {"method": "r²SCAN+U", "program": "dft", "energy_above_hull_meV_per_atom": 0, "band_gap_eV": 3.52, "band_gap_with_spin_orbit_eV": 3.39, "magnetic_order": "antiferromagnetic"}, "notes_on_the_results": {"notes": ["The gap with spin–orbit coupling is HSE06's, less the 0.14 eV that the coupling takes from the gap in r²SCAN+U on this structure.", "The remaining notes are on the crystal's structure and ground state.", "The ground state's band edges weren't searched for again with spin–orbit coupling, so its gap with that may be too wide."]}, "run_times": {"this_property": ["HSE06 single point with band energies (30 atoms, 36 k-points, bands at 4 k-points, spin-polarised): 4.7 min on 32 vCPUs (Intel Xeon)."]}}